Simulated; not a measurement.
{"formula": "LiIO3", "space_group": "P6_3", "property": "the electronic and static permittivities, Born charges and optical vibrations at Γ", "method": {"name": "the dielectric response, starting from the crystal as relaxed in PBE", "program": "our DFT code", "run_in": "PBE", "as_run": ["Our DFT code calculated the response to a field and the vibrations at Γ by perturbation theory in PBE, for the relaxed crystal."], "by_quantity": ["birefringence: PBE, of the electrons alone, at long wavelengths; in size", "refractive index: PBE, of the electrons alone, at long wavelengths"], "in_general": "Perturbation theory gives the electronic permittivity and, except in most magnets, the Born charges. Where it can't take the ground state's functional, another stands in. Harmonic vibrations give the ions' part. Against measurements, r²SCAN's electronic permittivity was typically 5% off (HSE06's 2%), at worst 31% high or 66% low, and the top frequency 3%. Across 120 crystals, r²SCAN's static permittivity was typically 4% off below 20, and 21% above. Our DFT code gives the electrons' response and force constants. A repeat uses VASP. Our own scripts take slopes where runs give only forces or Berry phases, impose symmetry and sum rules, find the modes, and apply Gonze and Lee's formulas."}, "notes": ["Our DFT code calculated the response to a field and the vibrations at Γ by perturbation theory in PBE, for the relaxed crystal."], "values": {"electronic_permittivity": 3.6, "static_permittivity": 8.3, "refractive_index": 1.897, "birefringence": 0.141, "lowest_optical_vibration_at_Γ_in_cm⁻¹": 78, "highest_vibration_at_Γ_without_the_longitudinal_shift_in_cm⁻¹": 766, "highest_vibration_at_Γ_with_the_longitudinal_shift_in_cm⁻¹": 791}, "structure": {"cell": {"a": 5.535, "c": 5.305}, "sites": [["Li", "2a", 0, 0, 0], ["I", "2b", "1/3", "2/3", 0.073], ["O", "6c", 0.0886, 0.7492, 0.2319]], "relaxed_in": "PBE", "starting_structure": "a measured one from the Crystallography Open Database"}, "notes_on_the_results": {"notes": ["Electronic permittivity ε∞, with the ions held: 3.77 in the plane of a and b and 3.25 along c, with a mean of 3.60. Well below the gap and above the vibrations, the mean gives a refractive index of 1.897, and the birefringence is 0.141, with the lower index for a field along c.", "Born charges in e, as means over directions: Li +1.34 (principal values +1.10, +1.46 and +1.46), I +3.35 (principal values +2.84, +3.61 and +3.61), O −1.56 (principal values −2.52, −1.28 and −0.88). For a shift and a field along c they are +1.10, +2.84 and −1.31.", "Static permittivity, with the ions free and the cell held: 9.00 in the plane of a and b and 6.86 along c, with a mean of 8.29. Of the 4.69 that the ions add to the mean, 2.58 comes from the vibration at 303 cm⁻¹ (kinetic energy 59% Li and 40% O), 0.74 from that at 337 cm⁻¹ (75% O, 14% I and 11% Li) and 0.48 from that at 712 cm⁻¹ (86% O and 13% I). The lowest vibration that adds 0.1 or more is at 163 cm⁻¹ (91% O), and adds 0.23. The polar vibrations' mean frequency, weighted by what each adds and taken over inverse squares, is 288 cm⁻¹.", "Optical vibrations at Γ, without the longitudinal shift, run from 78 to 766 cm⁻¹, and number 27. The lowest one's kinetic energy is 69% I and 26% O, and the highest one's 93% O. With the field that a long polar wave brings, the highest frequency in any direction is 791 cm⁻¹, and that vibration's kinetic energy is 85% O and 14% I."]}, "run_times": {"this_calculation": ["Our DFT code, PBE DFPT Γ-point phonons, permittivity and Born charges with their ground state (10 atoms, 80 k-points, 96-point k-mesh for the field's response in a reduced basis, 384-point k-mesh for the sum of the electric susceptibility): 2.0 min on 4 vCPUs (Intel Xeon)."]}}